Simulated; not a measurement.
{"formula": "NaYP2O7", "space_group": "P2_1", "property": "infrared spectrum", "method": {"name": "r²SCAN, from the harmonic vibrations at Γ and the Born charges", "program": "dft", "known_error": "In our tests of r²SCAN on 200 measured infrared and Raman lines of 41 crystals, half of the frequencies were within 1.6% and nine in ten within 7%, soft ones worst, but no intensity was compared with a measurement."}, "notes": ["By symmetry, the optical modes are 32A + 31B, seen in both Raman and infrared spectra.", "Only a few kinds of bond are examined in naming a mode's motion, so it may also stretch others.", "The lines are at their harmonic, transverse frequencies. Stability away from Γ wasn't calculated. Intensities are areas, averaged over directions and for a mole of the formula as it's written. A relative one has the largest as 100. Brackets give the direction of the field that is absorbed. Only the main shares of the kinetic energy are given.", "The remaining notes are on the crystal's structure and ground state.", "The gap in r²SCAN is typically 20 to 30% too narrow, by our tests."], "caution": "Some of these results are doubtful; see the notes after them.", "structure": {"cell": {"a": 7.081, "b": 5.326, "c": 8.679, "beta": 110.75}, "sites": [["Na", "2a", 0.1647, 0, 0.0526], ["Y", "2a", 0.2069, 0.5043, 0.7518], ["P", "2a", 0.1262, 0.5266, 0.3141], ["P", "2a", 0.4498, 0.478, 0.1887], ["O", "2a", 0.0233, 0.7451, 0.2018], ["O", "2a", 0.035, 0.2798, 0.2326], ["O", "2a", 0.1264, 0.5599, 0.4865], ["O", "2a", 0.2872, 0.5614, 0.0288], ["O", "2a", 0.3581, 0.1304, 0.7675], ["O", "2a", 0.3599, 0.5322, 0.3321], ["O", "2a", 0.4888, 0.1965, 0.1903]], "relaxed_in": "r²SCAN", "starting_structure": "a measured one from the Crystallography Open Database"}, "values": {"infrared_active_lines": 63, "strongest_line_cm-1": 929, "its_intensity_km_per_mol": 1486, "total_intensity_km_per_mol": 8022, "highest_polar_longitudinal_frequency_cm-1": 1242, "lines": [{"frequency_cm-1": 56, "symmetry": "B (⊥ b)", "relative_intensity": 0, "raman_active": true, "kinetic_energy": "O 49%, Y 33%, P 16%"}, {"frequency_cm-1": 69, "symmetry": "A (∥ b)", "relative_intensity": 0, "raman_active": true, "kinetic_energy": "O 34%, Y 33%, P 19%"}, {"frequency_cm-1": 81, "symmetry": "A (∥ b)", "relative_intensity": 0, "raman_active": true, "kinetic_energy": "O 70%", "motion": "turns P₂O₇ groups"}, {"frequency_cm-1": 103, "symmetry": "B (⊥ b)", "relative_intensity": 1, "raman_active": true, "kinetic_energy": "O 84%", "motion": "turns P₂O₇ groups"}, {"frequency_cm-1": 112, "symmetry": "A (∥ b)", "relative_intensity": 0, "raman_active": true, "kinetic_energy": "O 85%", "motion": "turns P₂O₇ groups"}, {"frequency_cm-1": 114, "symmetry": "A (∥ b)", "relative_intensity": 0, "raman_active": true, "kinetic_energy": "O 48%, Na 32%"}, {"frequency_cm-1": 128, "symmetry": "A (∥ b)", "relative_intensity": 1, "raman_active": true, "kinetic_energy": "Na 64%, O 24%"}, {"frequency_cm-1": 133, "symmetry": "B (⊥ b)", "relative_intensity": 4, "raman_active": true, "kinetic_energy": "Na 62%, O 28%"}, {"frequency_cm-1": 140, "symmetry": "A (∥ b)", "relative_intensity": 0, "raman_active": true, "kinetic_energy": "O 50%, P 24%, Y 21%"}, {"frequency_cm-1": 141, "symmetry": "A (∥ b)", "relative_intensity": 0, "raman_active": true, "kinetic_energy": "O 68%"}, {"frequency_cm-1": 142, "symmetry": "B (⊥ b)", "relative_intensity": 1, "raman_active": true, "kinetic_energy": "O 70%"}, {"frequency_cm-1": 152, "symmetry": "B (⊥ b)", "relative_intensity": 2, "raman_active": true, "kinetic_energy": "O 70%, Na 22%"}, {"frequency_cm-1": 159, "symmetry": "B (⊥ b)", "relative_intensity": 0, "raman_active": true, "kinetic_energy": "Na 44%, O 38%"}, {"frequency_cm-1": 168, "symmetry": "A (∥ b)", "relative_intensity": 0, "raman_active": true, "kinetic_energy": "O 85%"}, {"frequency_cm-1": 172, "symmetry": "B (⊥ b)", "relative_intensity": 0, "raman_active": true, "kinetic_energy": "Na 56%, O 23%, Y 19%"}, {"frequency_cm-1": 174, "symmetry": "A (∥ b)", "relative_intensity": 0, "raman_active": true, "kinetic_energy": "Na 71%, O 23%"}, {"frequency_cm-1": 177, "symmetry": "B (⊥ b)", "relative_intensity": 2, "raman_active": true, "kinetic_energy": "O 69%, Y 15%"}, {"frequency_cm-1": 198, "symmetry": "A (∥ b)", "relative_intensity": 0, "raman_active": true, "kinetic_energy": "Na 70%"}, {"frequency_cm-1": 218, "symmetry": "B (⊥ b)", "relative_intensity": 4, "raman_active": true, "kinetic_energy": "O 39%, Na 37%, Y 20%"}, {"frequency_cm-1": 221, "symmetry": "A (∥ b)", "relative_intensity": 26, "raman_active": true, "kinetic_energy": "Y 47%, O 38%"}, {"frequency_cm-1": 223, "symmetry": "B (⊥ b)", "relative_intensity": 5, "raman_active": true, "kinetic_energy": "O 47%, Y 29%, Na 19%"}, {"frequency_cm-1": 232, "symmetry": "A (∥ b)", "relative_intensity": 0, "raman_active": true, "kinetic_energy": "Y 46%, O 41%"}, {"frequency_cm-1": 239, "symmetry": "B (⊥ b)", "relative_intensity": 14, "raman_active": true, "kinetic_energy": "O 41%, Y 36%, Na 16%"}, {"frequency_cm-1": 249, "symmetry": "B (⊥ b)", "relative_intensity": 4, "raman_active": true, "kinetic_energy": "O 77%, Y 15%", "motion": "bends P₂O₇ groups"}, {"frequency_cm-1": 265, "symmetry": "A (∥ b)", "relative_intensity": 0, "raman_active": true, "kinetic_energy": "O 67%, Y 26%"}, {"frequency_cm-1": 290, "symmetry": "B (⊥ b)", "relative_intensity": 21, "raman_active": true, "kinetic_energy": "O 53%, Y 39%", "motion": "stretches Y–O"}, {"frequency_cm-1": 291, "symmetry": "A (∥ b)", "relative_intensity": 0, "raman_active": true, "kinetic_energy": "O 78%, Y 16%", "motion": "bends P₂O₇ groups"}, {"frequency_cm-1": 323, "symmetry": "B (⊥ b)", "relative_intensity": 0, "raman_active": true, "kinetic_energy": "O 84%", "motion": "bends P₂O₇ groups"}, {"frequency_cm-1": 333, "symmetry": "A (∥ b)", "relative_intensity": 0, "raman_active": true, "kinetic_energy": "O 87%", "motion": "bends P₂O₇ groups"}, {"frequency_cm-1": 351, "symmetry": "B (⊥ b)", "relative_intensity": 0, "raman_active": true, "kinetic_energy": "O 90%", "motion": "bends P₂O₇ groups"}, {"frequency_cm-1": 354, "symmetry": "A (∥ b)", "relative_intensity": 0, "raman_active": true, "kinetic_energy": "O 87%", "motion": "bends P₂O₇ groups"}, {"frequency_cm-1": 377, "symmetry": "A (∥ b)", "relative_intensity": 1, "raman_active": true, "kinetic_energy": "O 87%", "motion": "bends P₂O₇ groups"}, {"frequency_cm-1": 400, "symmetry": "B (⊥ b)", "relative_intensity": 1, "raman_active": true, "kinetic_energy": "O 87%", "motion": "bends P₂O₇ groups"}, {"frequency_cm-1": 418, "symmetry": "A (∥ b)", "relative_intensity": 4, "raman_active": true, "kinetic_energy": "O 96%", "motion": "bends P₂O₇ groups"}, {"frequency_cm-1": 427, "symmetry": "B (⊥ b)", "relative_intensity": 1, "raman_active": true, "kinetic_energy": "O 96%", "motion": "bends P₂O₇ groups"}, {"frequency_cm-1": 476, "symmetry": "B (⊥ b)", "relative_intensity": 4, "raman_active": true, "kinetic_energy": "O 90%", "motion": "bends P₂O₇ groups"}, {"frequency_cm-1": 484, "symmetry": "A (∥ b)", "relative_intensity": 0, "raman_active": true, "kinetic_energy": "O 89%", "motion": "bends P₂O₇ groups"}, {"frequency_cm-1": 506, "symmetry": "A (∥ b)", "relative_intensity": 0, "raman_active": true, "kinetic_energy": "O 69%, P 31%", "motion": "bends P₂O₇ groups"}, {"frequency_cm-1": 509, "symmetry": "B (⊥ b)", "relative_intensity": 22, "raman_active": true, "kinetic_energy": "O 60%, P 39%", "motion": "bends P₂O₇ groups"}, {"frequency_cm-1": 515, "symmetry": "B (⊥ b)", "relative_intensity": 19, "raman_active": true, "kinetic_energy": "O 65%, P 35%", "motion": "bends P₂O₇ groups"}, {"frequency_cm-1": 530, "symmetry": "A (∥ b)", "relative_intensity": 0, "raman_active": true, "kinetic_energy": "O 59%, P 38%", "motion": "bends P₂O₇ groups"}, {"frequency_cm-1": 551, "symmetry": "A (∥ b)", "relative_intensity": 6, "raman_active": true, "kinetic_energy": "O 73%, P 27%", "motion": "bends P₂O₇ groups"}, {"frequency_cm-1": 558, "symmetry": "B (⊥ b)", "relative_intensity": 6, "raman_active": true, "kinetic_energy": "O 72%, P 28%", "motion": "bends P₂O₇ groups"}, {"frequency_cm-1": 574, "symmetry": "A (∥ b)", "relative_intensity": 1, "raman_active": true, "kinetic_energy": "O 76%, P 22%", "motion": "bends P₂O₇ groups"}, {"frequency_cm-1": 578, "symmetry": "B (⊥ b)", "relative_intensity": 0, "raman_active": true, "kinetic_energy": "O 77%, P 21%", "motion": "bends P₂O₇ groups"}, {"frequency_cm-1": 641, "symmetry": "B (⊥ b)", "relative_intensity": 0, "raman_active": true, "kinetic_energy": "O 73%, P 26%", "motion": "bends P₂O₇ groups"}, {"frequency_cm-1": 650, "symmetry": "A (∥ b)", "relative_intensity": 0, "raman_active": true, "kinetic_energy": "O 74%, P 24%", "motion": "bends P₂O₇ groups"}, {"frequency_cm-1": 747, "symmetry": "B (⊥ b)", "relative_intensity": 9, "raman_active": true, "kinetic_energy": "O 53%, P 47%", "motion": "stretches P–O symmetrically"}, {"frequency_cm-1": 765, "symmetry": "A (∥ b)", "relative_intensity": 0, "raman_active": true, "kinetic_energy": "O 56%, P 44%", "motion": "stretches P–O symmetrically"}, {"frequency_cm-1": 927, "symmetry": "A (∥ b)", "relative_intensity": 0, "raman_active": true, "kinetic_energy": "O 77%, P 23%", "motion": "stretches P–O"}, {"frequency_cm-1": 929, "symmetry": "B (⊥ b)", "relative_intensity": 100, "raman_active": true, "kinetic_energy": "O 78%, P 22%", "motion": "stretches P–O antisymmetrically"}, {"frequency_cm-1": 1012, "symmetry": "A (∥ b)", "relative_intensity": 0, "raman_active": true, "kinetic_energy": "O 97%", "motion": "stretches P–O"}, {"frequency_cm-1": 1014, "symmetry": "B (⊥ b)", "relative_intensity": 0, "raman_active": true, "kinetic_energy": "O 97%", "motion": "stretches P–O"}, {"frequency_cm-1": 1053, "symmetry": "B (⊥ b)", "relative_intensity": 25, "raman_active": true, "kinetic_energy": "O 77%, P 22%", "motion": "stretches P–O"}, {"frequency_cm-1": 1065, "symmetry": "A (∥ b)", "relative_intensity": 8, "raman_active": true, "kinetic_energy": "O 62%, P 37%", "motion": "stretches P–O antisymmetrically"}, {"frequency_cm-1": 1071, "symmetry": "A (∥ b)", "relative_intensity": 84, "raman_active": true, "kinetic_energy": "O 63%, P 37%", "motion": "stretches P–O"}, {"frequency_cm-1": 1073, "symmetry": "B (⊥ b)", "relative_intensity": 0, "raman_active": true, "kinetic_energy": "O 58%, P 42%", "motion": "stretches P–O antisymmetrically"}, {"frequency_cm-1": 1094, "symmetry": "A (∥ b)", "relative_intensity": 11, "raman_active": true, "kinetic_energy": "O 68%, P 32%", "motion": "stretches P–O"}, {"frequency_cm-1": 1099, "symmetry": "B (⊥ b)", "relative_intensity": 37, "raman_active": true, "kinetic_energy": "O 58%, P 42%", "motion": "stretches P–O antisymmetrically"}, {"frequency_cm-1": 1120, "symmetry": "A (∥ b)", "relative_intensity": 20, "raman_active": true, "kinetic_energy": "O 60%, P 40%", "motion": "stretches P–O antisymmetrically"}, {"frequency_cm-1": 1129, "symmetry": "B (⊥ b)", "relative_intensity": 64, "raman_active": true, "kinetic_energy": "O 59%, P 41%", "motion": "stretches P–O antisymmetrically"}, {"frequency_cm-1": 1163, "symmetry": "A (∥ b)", "relative_intensity": 3, "raman_active": true, "kinetic_energy": "O 57%, P 43%", "motion": "stretches P–O antisymmetrically"}, {"frequency_cm-1": 1201, "symmetry": "B (⊥ b)", "relative_intensity": 21, "raman_active": true, "kinetic_energy": "O 62%, P 38%", "motion": "stretches P–O antisymmetrically"}]}, "ground_state": {"method": "r²SCAN", "program": "dft", "energy_above_hull_meV_per_atom": 21, "magnetic_order": "none"}, "notes_on_the_results": {"notes": ["The second strongest line, at 1071 cm⁻¹, is 84% as strong as the strongest, so a small error could make them change places.", "The Born charges, as means over directions and each element's atoms, are 1.12 for Na, 3.89 for Y, 3.61 for P and −1.75 for O. A line's dipole needn't follow from the mean Born charges, since their principal values run from −3.30 to −0.90 for O."]}, "run_times": {"this_property": ["r²SCAN DFPT Γ-point phonons, permittivity and Born charges with their ground state (22 atoms, 36 k-points, further k-points of its own for the field's response): 74 s on 16 vCPUs (Intel Xeon)."]}}